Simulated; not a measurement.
{"title": "A matched pair for the selective deposition of Mo: Mo(PhEt)₂, with no inhibitor, on Co(0001) and on SiO₂", "precursor": "Mo(PhEt)₂ [bis(ethylbenzene)molybdenum]", "co-reactant": "H₂ [hydrogen]", "series": ["Selective deposition: Mo(PhEt)₂ [bis(ethylbenzene)molybdenum], with no inhibitor, on two surfaces. The first is each member in turn, and the second is amorphous SiO₂ with 4.1 OH per nm²", "Selective deposition: each precursor, with no inhibitor, on two surfaces. The first is bare Co(0001), and the second is amorphous SiO₂ with 4.1 OH per nm²"], "method": "Plane-wave PAW DFT, on periodic slabs. Learned potentials quenched any glass and proposed the poses and paths, and r²SCAN+rVV10 refined the lowest, so it gives the structures, bond lengths and charges. The other functionals' energies are single points on those structures, with hybrids only where the slab has a gap. A lower pose or path may exist, and only a few sorts of first reaction were searched.", "known_errors": "Such calculations failed our test of whether they predict a measured selectivity. A kinetic rule, which we fixed beforehand, turned their energies into a call of growth on one surface, on the other, or with no selectivity. It was right for 22 of 50 published cases (44%), where always saying “no selectivity” is right for 25. Of the 25 selective cases it got 6 and had 3 backwards, and it called 9 of the other 25 selective. Where all the functionals agreed it was right for 19 of 38. On 24 further cases it got 11, as does that same guess. This tests the slabs, the energies and that rule together, and says nothing of any one energy's accuracy. The simpler comparisons of rates that are given here weren't tested themselves, and neither they nor the methods' agreement should be read as a forecast of whether or where a film grows. Each surface is one small, ideal patch, which is taken to stay as it is. A rate is that of the most reactive site that was found, however scarce, so a face with few such sites can seem as reactive as one with many. Steps, grain boundaries, dirt, later reactions, the precursor's decomposition in the gas and the growth of nuclei are left out, so a ratio of first steps' rates isn't a film's selectivity. This method's transition states missed our check against measurements: r²SCAN+rVV10 put 18 of 19, mostly of small molecules on silicon and metals, lower against the gas than experiments do, and was off by 0.38 eV on average (76% of their mean size, or 3.7 decades in a rate at 250 °C), and rev-vdW-DF2 by 0.30 eV (59%). A second check judged r²SCAN+rVV10's mean errors by pass marks that we fixed beforehand. Its measurements are mostly of small molecules, and its desorptions mostly of weakly bound ones, near 200 K. The 55 free-energy barriers to desorption from metals were 22% off, mostly too high, which passes, but is no better than guessing one value for all (rev-vdW-DF2 was 30% off, mostly too low, and misses). Without Au and Ag r²SCAN+rVV10's error is 32%, which would miss. The 31 on bare oxides and graphite were 18% off, which passes (rev-vdW-DF2 was 29% off, and misses). The 20 prefactors of desorption were 1.5 decades off, mostly too high, which only just passes, but is no better than guessing one value for all. The 16 free-energy barriers to a first reaction on metals were 26% off, mostly too low, which misses (rev-vdW-DF2 was 26% off, mostly too low, and misses). The 14 free-energy barriers to a layer's decomposition on metals were 51% off, mostly too high, which misses, and is no better than guessing one value for all (rev-vdW-DF2 was 50% off, and misses). The worst was four times too high, in a perfect layer that left its fragments no free site, and 3 more layers gave no value. The 10 chances that a precursor reacts at a collision were 4.2 decades off, too high in 8, which misses, and is no better than guessing one value for all (rev-vdW-DF2 was 4.0 decades off, too high in 8, and misses). About half of those references are our estimates from the dose that saturates a face, whereas the calculation is for its best site. The 12 chances that H₂ or CH₄ reacts at a collision with a metal were 1.6 decades off, too high in 12, which passes (rev-vdW-DF2 was 1.0 decades off, too high in 10, and passes). The 43 full layers' densities were 27% off, which misses. On metals the outcome was right for 42 of 43 molecules that react on heating, and 18 of 27 that leave whole, which misses. Another 5 of its slowest cases hadn't ended. No rate was checked for a precursor of Mo, Ru or Hf, on a native oxide, or for any precursor on a layer. The SiO₂ slab isn't in its lowest form. The values here count from the slab as it was prepared, unless they say otherwise.", "definitions": "Energies are electronic ones, in eV, with no zero-point term. A binding energy, a top and a reaction energy count from the surface and the molecule apart, and are negative where they lie lower. A reaction's top is its highest saddle, or what stands in for one, and its products may lie higher still. Its barrier is that top above the whole molecule's bound state, as it's given. No barrier was searched between that state and the gas or a path's start, so the desorption barrier is taken as the binding's size. A reaction's values are those of the site where its path was followed, and its product may lie lower at another. A table of the fastest reaction's rates takes each method's own fastest at each temperature. A star marks what is bound to the surface, and ·H a molecule or ligand that has taken up a hydrogen.", "rates": {"about": "Rates are by transition-state theory, from each named method's energies on r²SCAN+rVV10's structures, with a value for each temperature. The spread is the range of the methods' logarithms. rev-vdW-DF2 and optB88-vdW are close kin, so their agreement shows little. Gases are ideal, with their translation, rigid rotation, symmetry number and spin. Calculated vibrations are r²SCAN+rVV10's harmonic ones, of the whole molecule and of the surface's light atoms that it engages. A small imaginary one counts as real, and any under 50 cm⁻¹ is raised to that. Estimated vibrations come from a rule of ours, which turns a gas's rigid motions into soft vibrations and is fitted to calculated ones, so their prefactors are only typical ones. On 919 calculated states, most of them outside that fit, it misses the free energy's thermal part by 12% on average (about 13-fold in a rate at 280 °C), and by far more with bulky ligands, so it's shifted to match a like calculated state where there is one. Where H₂ meets a precursor's fragment, the estimate for a top or an added product is instead the median of the like calculated ones, which misses those by 7% on average. Every site is taken to cover 0.2 nm², to match the calculated one, to ignore its neighbours and to trap each molecule that strikes it while it's empty. Desorption follows from that by detailed balance. “At once” marks a constant over kT/h, about 10¹³ s⁻¹, where this theory fails and no spread is given. A reaction's rate is how fast an unreacted site is converted for good, if that were its only reaction. A product can fall back until its by-product leaves, or until a further step uses it up, which is assumed to take a second. Only the time that a site spends unreacted is counted, so a rate can exceed that step's. An H atom that splits off an arriving molecule on a metal is assumed not to return. The rate includes the wait for a molecule, so it can't exceed the collisions, and methods that all reach that limit may still differ on the barrier. Tunnelling, other conformers and a weakly bound molecule's free gliding are left out, so the spread isn't the whole error. These are single steps on an ideal face, and not rates of growth.", "celsius": [150, 250, 350], "pressures_Pa": {"precursor": 10, "co-reactant": 100}}, "surfaces": {"Co(0001)": {"is": "bare Co(0001)", "work_function_eV": {"r²SCAN+rVV10": 5.1}}, "SiO₂": {"is": "amorphous SiO₂ with 4.1 OH per nm²", "note": "This is one patch of 1.5 nm² of one glass, whose sites differ from each other and from other patches'. It has strained small rings, and hollows about 5 Å deep.", "slab's_band_edges_from_the_vacuum_eV": {"r²SCAN+rVV10": {"highest_filled": -8.15, "lowest_empty": -1.93}, "HSE06-D3(BJ)": {"highest_filled": -9.09, "lowest_empty": -1.75}}}}, "precursor_on_the_clean_surfaces": {"Co(0001)": {"cell": "1.47 nm², 112 atoms before the gas, 3×3 k-points and 510 eV", "doubts": ["Some of these results are doubtful; see the notes after them."], "whole_molecule": {"held_by": "3 bonds between its Mo and the face's Co and 4 bonds between its C and the face's Co", "shortest_distances_Å": {"its Mo to the face's Co": 2.52, "its C to the face's Co": 2.09}, "its_most_stretched_bond": "Mo–C, by 101%", "bader_charge_of_the_bound_molecule_e": -0.07, "binding_energy_eV": {"r²SCAN+rVV10": -2.0, "rev-vdW-DF2": -1.69, "optB88-vdW": -1.77, "spread": "0.31 eV (16%)"}, "vibrations": "calculated", "desorption": {"log10_prefactor_per_second_at_250_C": 17.4, "log10_rate_constant_per_second": {"r²SCAN+rVV10": [-6.5, -1.9, 1.2], "rev-vdW-DF2": [-2.8, 1.1, 3.7], "optB88-vdW": [-3.7, 0.3, 3.1], "spread": [3.7, 3.0, 2.5]}}}, "fastest_reaction_by_r²SCAN+rVV10_at_250_C": {"equation": "Mo(PhEt)₂ → Mo(PhEt)* + PhEt*", "doubts": ["Some of these results are doubtful; see the notes after them."], "sort": "scission of its Mo–PhEt bond", "lengths_at_its_top_Å": {"Mo–C, parting": 5.04}, "bader_charge_of_the_gas's_atoms_at_its_end_e": -0.12, "barrier_eV": {"r²SCAN+rVV10": 0.18, "rev-vdW-DF2": 0.2, "optB88-vdW": 0.15, "spread": "0.05 eV (28%)"}, "reaction_energy_eV": {"r²SCAN+rVV10": -3.21, "rev-vdW-DF2": -2.9, "optB88-vdW": -2.95, "spread": "0.31 eV (10%)"}, "vibrations": "calculated and estimated", "log10_prefactor_per_second_at_250_C": 12.2, "notes_on_the_results": {"doubts": ["A constrained structure stands in for its transition state, so its rate is rough.", "On its path the molecule comes near its periodic image, so the values include that contact."]}}, "log10_rate_of_the_fastest_reaction_per_site_per_second": {"r²SCAN+rVV10": [4.2, 4.1, 4.1], "rev-vdW-DF2": [4.2, 4.1, 4.1], "optB88-vdW": [4.2, 4.1, 4.1], "spread": [0.0, 0.0, 0.0]}, "other_reactions": [{"equation": "Mo(PhEt)₂ → C₁₆H₁₉Mo* + H*, by C–H scission", "doubts": ["Some of these results are doubtful; see the notes after them."], "r²SCAN+rVV10": {"reaction_energy_eV": -2.53}, "notes_on_the_results": {"doubts": ["Another proposed path, which might be lower, came to nothing in DFT.", "Its reaction energy is that of a lower form of the product, to which no way was calculated."]}}], "notes_on_the_results": {"doubts": ["The bound molecule has a bond far longer than in the gas (Mo–C, by 101%), so it's only loosely called whole. Its binding, and the barriers that count from it, are those of a molecule that has already opened or partly come apart."]}}, "SiO₂": {"whole_molecule": {"held_by": "no bond or hydrogen bond, going by distances", "shortest_distances_Å": {"its Mo to the face's H": 2.83}, "bader_charge_of_the_bound_molecule_e": 0.12, "binding_energy_eV": {"r²SCAN+rVV10": -1.25, "rev-vdW-DF2": -1.07, "optB88-vdW": -1.46, "HSE06-D3(BJ)": -1.32, "ωB97M-V": -1.36, "spread": "0.39 eV (31%)"}, "vibrations": "calculated", "desorption": {"log10_prefactor_per_second_at_250_C": 18.4, "log10_rate_constant_per_second": {"r²SCAN+rVV10": [5.3, 7.8, 9.5], "rev-vdW-DF2": [7.4, 9.5, 10.9], "optB88-vdW": [2.8, 5.8, 7.8], "HSE06-D3(BJ)": [4.4, 7.1, 8.9], "ωB97M-V": [4.0, 6.8, 8.6], "spread": [4.6, 3.7, 3.1]}}}, "fastest_reaction_by_r²SCAN+rVV10_at_250_C": {"equation": "O–H* + Mo(PhEt)₂ → O–Mo(PhEt)(PhEt·H)*", "doubts": ["Its top is the highest structure on the lowest way through all that DFT's search calculated, and may be no true saddle.", "Some of these results are doubtful; see the notes after them."], "sort": "addition of the face's O–H to its PhEt ligand and its Mo", "lengths_at_its_top_Å": {"O–H, parting": 2.18, "H–C, forming": 1.13, "Mo–O, forming": 3.33}, "bader_charge_of_the_gas's_atoms_at_its_end_e": 0.81, "barrier_eV": {"r²SCAN+rVV10": 1.15, "rev-vdW-DF2": 1.02, "optB88-vdW": 0.96, "HSE06-D3(BJ)": 1.23, "spread": "0.27 eV (23%)"}, "reaction_energy_eV": {"r²SCAN+rVV10": -1.13, "rev-vdW-DF2": -1.01, "optB88-vdW": -1.49, "HSE06-D3(BJ)": -1.05, "spread": "0.48 eV (42%)"}, "vibrations": "calculated", "log10_prefactor_per_second_at_250_C": 12.7, "notes_on_the_results": {"doubts": ["An approximate top stands in for its transition state, so its rate is rough. By r²SCAN+rVV10 at 250 °C its product mostly falls back, so its rate rests on the assumed further step, and would be higher if that is quicker.", "Its reaction energy is that of a lower form of the product, to which no way was calculated."]}}, "log10_rate_of_the_fastest_reaction_per_site_per_second": {"r²SCAN+rVV10": [-3.3, -5.6, -7.2], "rev-vdW-DF2": [-4.7, -6.8, -8.2], "optB88-vdW": [-0.4, -2.2, -4.4], "HSE06-D3(BJ)": [-4.4, -6.4, -7.9], "spread": [4.3, 4.6, 3.8]}, "other_reactions": [{"equation": "Mo(PhEt)₂ → Mo(PhEt)* + PhEt", "doubts": ["Some of these results are doubtful; see the notes after them."], "r²SCAN+rVV10": {"reaction_energy_with_the_by_product_in_the_gas_eV": 1.58}, "notes_on_the_results": {"doubts": ["Its top is a constrained structure, and no saddle."]}}]}}, "co_reactant_on_the_clean_surface": {"Co(0001)": {"cell": "0.84 nm², 64 atoms before the gas, 3×3 k-points and 510 eV", "whole_molecule": {"held_by": "2 bonds between its H and the face's Co", "shortest_distances_Å": {"its H to the face's Co": 1.62}, "its_most_stretched_bond": "H–H, by 18%", "bader_charge_of_the_bound_molecule_e": -0.08, "binding_energy_eV": {"r²SCAN+rVV10": -0.34, "rev-vdW-DF2": -0.27, "optB88-vdW": -0.21, "spread": "0.13 eV (38%)"}, "vibrations": "calculated", "desorption": {"log10_prefactor_per_second_at_250_C": 14.1, "log10_rate_constant_per_second": {"r²SCAN+rVV10": [10.8, 11.4, 11.9], "rev-vdW-DF2": [11.6, 12.1, 12.4], "optB88-vdW": [12.4, 12.7, 12.9], "spread": [1.6, 1.3, 1.0]}}}, "fastest_reaction_by_r²SCAN+rVV10_at_250_C": {"equation": "H₂ → H* + H*", "doubts": ["Some of these results are doubtful; see the notes after them."], "sort": "scission of its H–H bond", "lengths_at_its_top_Å": {"H–H, parting": 1.14}, "bader_charge_of_the_gas's_atoms_at_its_end_e": -0.71, "barrier_eV": {"r²SCAN+rVV10": 0.06, "rev-vdW-DF2": 0.06, "optB88-vdW": 0.09, "spread": "0.03 eV"}, "top_eV": {"r²SCAN+rVV10": -0.27, "rev-vdW-DF2": -0.21, "optB88-vdW": -0.11, "spread": "0.16 eV (59%)"}, "reaction_energy_eV": {"r²SCAN+rVV10": -1.28, "rev-vdW-DF2": -0.98, "optB88-vdW": -0.89, "spread": "0.39 eV (30%)"}, "vibrations": "calculated", "notes_on_the_results": {"doubts": ["By r²SCAN+rVV10 at 250 °C its H could return within a second, so its rate holds only if that H is carried off."]}}, "log10_rate_of_the_fastest_reaction_per_site_per_second": {"r²SCAN+rVV10": [6.3, 6.2, 6.2], "rev-vdW-DF2": [6.2, 6.2, 6.1], "optB88-vdW": [6.1, 6.0, 5.9], "spread": [0.2, 0.2, 0.3]}}}, "comparison": {"about": "These are calculated steps on ideal slabs, and no forecast of whether or where a film grows, even where the methods agree. A rule that we built on such steps called 22 of 50 published cases of selective deposition rightly (44%), where always saying “no selectivity” gets 25. What follows comes from the same states as the rates above. The precursor's uptake is how often an empty site gains it for at least a second. Where the bound molecule stays that long, every collision is assumed to count, less any that a calculated saddle before that state turns back. Otherwise it's the collisions times the chance of its likeliest reaction that leaves its central atom there. It has a range where a product can fall back or carry that atom off, or where the whole molecule, if it ignored its neighbours, would fill most sites but leaves within a second, as the further step that uses that state up takes a second or no time. Where r²SCAN+rVV10 has a by-product leave within that second, its calculated exit is the further step, and gives no range.", "log10_of_the_precursor's_uptake_on_Co(0001)_over_that_on_SiO₂": {"r²SCAN+rVV10": ["5.9 to 7.4", "5.9 to 9.7", "5.9 to 11.3"], "rev-vdW-DF2": ["6.5 to 8.9", "6.4 to 10.9", "6.3 to 12.3"], "optB88-vdW": ["0.0 to 3.2", "2.0 to 6.3", "2.6 to 8.4"], "spread": [6.5, 4.6, 3.9]}, "at_250_C": "By r²SCAN+rVV10, on Co(0001) the precursor binds by 2.0 eV and stays, and is assumed to be taken up at every collision, which is an upper limit, as any barrier on its way in is left out. On Co(0001) its bound state already has a bond far longer than in the gas, and so is partly reacted. On SiO₂ the precursor is taken up by reacting (O–H* + Mo(PhEt)₂ → O–Mo(PhEt)(PhEt·H)*), at very roughly 10^-6 s⁻¹, or at very roughly 10^-2 s⁻¹ if that product, which can fall back, is used up at once. On SiO₂ the top is approximate, so the rate is rough. On SiO₂ that reaction may have an easier way than the one that is given, so the rate may be too low. Its calculated uptake is at least tenfold faster on Co(0001) by all 3 methods."}, "run_times": {"about": "Measured hours of all the calculations that this pair draws on, most of which other records share. A card is a GPU.", "programs": ["dft", "dft", "PET-MAD-S 1.6.0", "PET-OMat-S 1.0.0", "dft-python", "simple-dftd3 1.7"], "r²SCAN+rVV10": {"core_hours": 5675.48, "card_hours": 1.13}, "rev-vdW-DF2": {"core_hours": 149.74}, "optB88-vdW": {"core_hours": 114.89}, "HSE06-D3(BJ)": {"core_hours": 58.28, "card_hours": 0.09}, "ωB97M-V": {"core_hours": 278.64, "card_hours": 0.13}, "searches, and other runs": {"core_hours": 440.93, "card_hours": 0.22}}}